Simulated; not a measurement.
{"material": "amorphous Zr₀.₉Y₀.₁O₁.₉₅ on AlGaAs₂", "family": "amorphous insulators on silicon, germanium and other cubic channels", "design": {"channel": "AlGaAs2", "host": "Zr", "guest": "Y", "share": 0.1, "nitrogen": 0}, "what": "one periodic stack of amorphous Zr₀.₉Y₀.₁O₁.₉₅ and AlGaAs₂(001), with two interfaces", "formula": "Al24Ga24Y4Zr38As40O94", "method": "A stack is periodic, with two abrupt interfaces on AlGaAs₂(001), and has no native oxide, interlayer, hydrogen or fixed charge. Both of the channel's faces end in Al and Ga. The insulator has just enough extra anions to take the electrons of the faces' cut bonds. The channel is an unstrained, ordered cell of eight atoms, and not a random alloy. The insulator was melted and quenched between the faces by the learned potential PET-MAD, with every mass set to 25 u, under restraints that keep the channel whole, its back bonds free of anions, the anions apart and the film unpolarised. Then r²SCAN relaxed it for up to about eight steps at one k-point, with the channel's inner planes held, and lined up the two sides by the potentials at their atoms. The insulator's edges are medians over 6 cells of the glass alone, which PET-MAD quenched and r²SCAN relaxed. They are from PBE0 with 1/ε∞ of exact exchange, in one snapshot of PET-MAD's zero-point and 300 K vibrations. The channel's edges are HSE06's at r²SCAN's lattice, with the valence edge raised as spin–orbit coupling raises r²SCAN's. The code is our DFT code, but for the channel's lattice and spin–orbit shift and the glass's ε∞, which are VASP's.", "check_against_measurements": {"summary": "This method failed its check, against internal photoemission from one group on 12 channels and photoemission from seven groups on silicon. Between channels, a change in the insulator's conduction edge over the channel's valence edge was 0.68 eV off (root mean square), where 0.5 was allowed and predicting no change gives 0.70. A change of insulator was 0.69 eV off for electrons, against 0.64, and 0.87 for holes, against 0.92. Without silica, both were about twice as far off as predicting no change. Against internal photoemission, the conduction edges of insulators other than silica lay 0.5 eV too low on silicon, on average, and 0.5 eV too high on germanium. Barriers for holes were 0.7 eV too high on average, and Al₂O₃'s and HfO₂'s on silicon 0.9 to 2.3 eV too high. Nine of the alloy channels weren't compared, SiGe among them. The channel's gap, which the barrier for electrons subtracts, is unchecked, as are the density, the permittivity and the bonds.", "properties": {}}, "caveats": ["The potential feels no long-range field, and it sets where the ions near the interface end up, and so the interface's dipole. Melting eight pairs again in r²SCAN moved their mean barriers by up to 0.7 eV, and the standard errors leave that out.", "A stack has a gap if r²SCAN gives it over 0.3 eV at its one k-point. The others are averaged in, and the mean is unsound if they are the majority.", "By our own rule, a cell is partly crystallised if its cations' strongest Bragg peak is over half a perfect crystal's. Glassy ones have 0.15 to 0.4 of it, and some lie between.", "The hybrid's gaps of these glasses can miss those of real films by about 2 eV either way. Silica's is 9.9 eV against a measured 8.9 (Afanas'ev and Stesmans, 2000)."], "this_stack": {"electron_barrier_ev": 0.597, "hole_barrier_ev": 3.154, "r2scan_gap_at_one_k_point_ev": 1.911}, "mean_of_all_stacks": {"electron_barrier_ev": 0.796, "hole_barrier_ev": 2.954, "percent_with_a_gap": 100.0}, "partly_crystallised": false, "strongest_bragg_peak_of_the_cations": 0.379, "mean_atom_of_the_channel_faces": {"bonds_to_insulator_anions": 2.062, "bonds_to_insulator_cations": 0.062, "bonds_along_the_face": 0.0, "share_with_under_four_bonds": 0.0}, "largest_force_left_ev_angstrom": 0.067, "quench_ps": 13.8, "structure_from_learned_potential": {"lattice_angstrom": [[11.347, 0.0, 0.0], [0.0, 11.347, 0.0], [0.0, 0.0, 30.147]], "sites_fractional": [["Al", 0.9806, 0.9706, 0.4821], ["Ga", 0.2713, 0.2694, 0.472], ["Al", 0.0265, 0.5391, 0.4764], ["Ga", 0.2259, 0.7514, 0.4693], ["Al", 0.5106, 0.0299, 0.4667], ["Ga", 0.7098, 0.2317, 0.4664], ["Al", 0.4586, 0.505, 0.4918], ["Ga", 0.7783, 0.7685, 0.4705], ["As", 0.12, 0.3787, 0.4298], ["As", 0.3766, 0.1375, 0.4198], ["As", 0.1154, 0.8869, 0.4242], ["As", 0.3734, 0.6263, 0.4276], ["As", 0.6052, 0.3838, 0.4248], ["As", 0.8746, 0.1207, 0.431], ["As", 0.6218, 0.874, 0.4269], ["As", 0.8816, 0.6253, 0.4231], ["Al", 0.9967, 0.2483, 0.3809], ["Ga", 0.2498, 0.0027, 0.3766], ["Al", 0.0005, 0.7518, 0.3759], ["Ga", 0.2496, 0.5007, 0.3794], ["Al", 0.5052, 0.2572, 0.374], ["Ga", 0.7515, 0.0001, 0.3794], ["Al", 0.4989, 0.7476, 0.3788], ["Ga", 0.7468, 0.4949, 0.3784], ["As", 0.1246, 0.125, 0.3293], ["As", 0.3754, 0.375, 0.3293], ["As", 0.1246, 0.625, 0.3293], ["As", 0.3754, 0.875, 0.3293], ["As", 0.6246, 0.125, 0.3293], ["As", 0.8754, 0.375, 0.3293], ["As", 0.6246, 0.625, 0.3293], ["As", 0.8754, 0.875, 0.3293], ["Al", 0.0, 0.0, 0.2823], ["Ga", 0.25, 0.25, 0.2823], ["Al", 0.0, 0.5, 0.2823], ["Ga", 0.25, 0.75, 0.2823], ["Al", 0.5, 0.0, 0.2823], ["Ga", 0.75, 0.25, 0.2823], ["Al", 0.5, 0.5, 0.2823], ["Ga", 0.75, 0.75, 0.2823], ["As", 0.1246, 0.375, 0.2352], ["As", 0.3754, 0.125, 0.2352], ["As", 0.1246, 0.875, 0.2352], ["As", 0.3754, 0.625, 0.2352], ["As", 0.6246, 0.375, 0.2352], ["As", 0.8754, 0.125, 0.2352], ["As", 0.6246, 0.875, 0.2352], ["As", 0.8754, 0.625, 0.2352], ["Al", 0.0, 0.25, 0.1882], ["Ga", 0.25, 0.0, 0.1882], ["Al", 0.0, 0.75, 0.1882], ["Ga", 0.25, 0.5, 0.1882], ["Al", 0.5, 0.25, 0.1882], ["Ga", 0.75, 0.0, 0.1882], ["Al", 0.5, 0.75, 0.1882], ["Ga", 0.75, 0.5, 0.1882], ["As", 0.1246, 0.125, 0.1411], ["As", 0.3754, 0.375, 0.1411], ["As", 0.1246, 0.625, 0.1411], ["As", 0.3754, 0.875, 0.1411], ["As", 0.6246, 0.125, 0.1411], ["As", 0.8754, 0.375, 0.1411], ["As", 0.6246, 0.625, 0.1411], ["As", 0.8754, 0.875, 0.1411], ["Al", 0.0033, 0.999, 0.0961], ["Ga", 0.249, 0.2534, 0.0922], ["Al", 0.0042, 0.4963, 0.0922], ["Ga", 0.2556, 0.7469, 0.095], ["Al", 0.5021, 0.0011, 0.0929], ["Ga", 0.7516, 0.2504, 0.0941], ["Al", 0.5024, 0.5004, 0.0956], ["Ga", 0.7526, 0.7481, 0.0936], ["As", 0.1229, 0.3743, 0.0405], ["As", 0.3897, 0.1393, 0.0461], ["As", 0.1354, 0.8784, 0.0505], ["As", 0.3842, 0.6268, 0.0478], ["As", 0.6315, 0.3837, 0.0485], ["As", 0.8864, 0.1289, 0.0498], ["As", 0.629, 0.8745, 0.0459], ["As", 0.8845, 0.6264, 0.0458], ["Al", 0.0101, 0.2256, 0.9928], ["Ga", 0.2392, 0.0289, 0.0083], ["Al", 0.0042, 0.7665, 0.0033], ["Ga", 0.2826, 0.4826, 0.0021], ["Al", 0.4989, 0.2855, 0.997], ["Ga", 0.7871, 0.9782, 0.0073], ["Al", 0.523, 0.732, 0.9988], ["Ga", 0.7423, 0.5185, 0.9998], ["Zr", 0.4482, 0.8927, 0.7609], ["Zr", 0.7578, 0.6161, 0.6506], ["O", 0.9059, 0.8764, 0.9848], ["O", 0.1337, 0.6275, 0.6168], ["O", 0.6726, 0.799, 0.6393], ["O", 0.2967, 0.999, 0.9507], ["Zr", 0.0195, 0.7496, 0.6452], ["Zr", 0.6839, 0.9555, 0.848], ["O", 0.0152, 0.4278, 0.6496], ["Zr", 0.9441, 0.8766, 0.9165], ["Zr", 0.2033, 0.7822, 0.7297], ["O", 0.2475, 0.6243, 0.767], ["Zr", 0.9291, 0.6987, 0.7496], ["Y", 0.2583, 0.6273, 0.5586], ["O", 0.7675, 0.6081, 0.7525], ["O", 0.3559, 0.2256, 0.8964], ["O", 0.0367, 0.7785, 0.866], ["O", 0.9037, 0.638, 0.6081], ["O", 0.3625, 0.8332, 0.6998], ["Zr", 0.9099, 0.654, 0.8524], ["O", 0.3938, 0.9584, 0.6002], ["O", 0.3451, 0.5479, 0.6887], ["Zr", 0.4876, 0.8718, 0.6476], ["Zr", 0.299, 0.3308, 0.5702], ["Zr", 0.0024, 0.065, 0.592], ["O", 0.6008, 0.0246, 0.632], ["O", 0.9318, 0.5118, 0.5215], ["O", 0.8369, 0.7627, 0.804], ["Zr", 0.678, 0.6156, 0.9107], ["O", 0.6035, 0.888, 0.5582], ["Zr", 0.3738, 0.883, 0.9083], ["Zr", 0.7388, 0.191, 0.9258], ["O", 0.7742, 0.3165, 0.5146], ["Zr", 0.5616, 0.2147, 0.6496], ["O", 0.7632, 0.0866, 0.7985], ["O", 0.4152, 0.0077, 0.5134], ["O", 0.5592, 0.3832, 0.6419], ["O", 0.7772, 0.4883, 0.9409], ["O", 0.2473, 0.1895, 0.5268], ["Zr", 0.1968, 0.1248, 0.9124], ["O", 0.0071, 0.122, 0.6603], ["Zr", 0.8977, 0.2183, 0.7952], ["O", 0.7694, 0.0374, 0.9511], ["O", 0.3555, 0.3904, 0.506], ["O", 0.1303, 0.4146, 0.7328], ["O", 0.4341, 0.6429, 0.5244], ["Zr", 0.1584, 0.479, 0.796], ["Y", 0.3671, 0.4195, 0.9008], ["O", 0.4845, 0.7182, 0.7738], ["O", 0.6099, 0.207, 0.5808], ["O", 0.0661, 0.0151, 0.5295], ["O", 0.0675, 0.0053, 0.8965], ["Y", 0.1272, 0.9294, 0.8279], ["O", 0.5111, 0.4076, 0.7278], ["O", 0.1823, 0.0525, 0.6049], ["O", 0.5041, 0.9499, 0.8711], ["Zr", 0.1701, 0.4842, 0.6773], ["O", 0.4541, 0.7146, 0.6151], ["O", 0.8176, 0.4198, 0.5913], ["O", 0.0089, 0.5361, 0.8908], ["O", 0.5844, 0.4661, 0.521], ["O", 0.5152, 0.2848, 0.8264], ["O", 0.119, 0.2852, 0.907], ["O", 0.6357, 0.1198, 0.8751], ["O", 0.757, 0.5539, 0.8493], ["Zr", 0.0336, 0.0355, 0.7208], ["O", 0.0826, 0.652, 0.7032], ["O", 0.9435, 0.8994, 0.6174], ["O", 0.1532, 0.4386, 0.5621], ["O", 0.9194, 0.2178, 0.73], ["Zr", 0.654, 0.394, 0.8384], ["O", 0.634, 0.8909, 0.7863], ["O", 0.6289, 0.6346, 0.9777], ["O", 0.8181, 0.9878, 0.6991], ["Zr", 0.4564, 0.1247, 0.8549], ["O", 0.457, 0.7901, 0.9525], ["Zr", 0.2567, 0.9966, 0.5456], ["O", 0.3919, 0.379, 0.9751], ["O", 0.009, 0.5918, 0.7954], ["O", 0.2855, 0.0289, 0.8622], ["Zr", 0.9126, 0.2844, 0.6659], ["O", 0.9097, 0.2628, 0.9496], ["Zr", 0.1618, 0.6439, 0.9038], ["Zr", 0.4147, 0.5465, 0.7551], ["Zr", 0.6571, 0.6947, 0.8002], ["Zr", 0.7824, 0.2392, 0.5746], ["O", 0.4109, 0.17, 0.6879], ["Zr", 0.7707, 0.9436, 0.6351], ["Zr", 0.6852, 0.4543, 0.7325], ["O", 0.554, 0.9412, 0.7094], ["O", 0.4599, 0.0684, 0.7887], ["Zr", 0.9697, 0.3626, 0.8921], ["O", 0.0128, 0.3386, 0.8247], ["O", 0.1411, 0.6276, 0.4977], ["O", 0.2563, 0.547, 0.9457], ["O", 0.7132, 0.6758, 0.5174], ["O", 0.1903, 0.1028, 0.7155], ["O", 0.3934, 0.1968, 0.6025], ["O", 0.8355, 0.7223, 0.9091], ["Zr", 0.6874, 0.0394, 0.7397], ["O", 0.7587, 0.2268, 0.6463], ["O", 0.0453, 0.8435, 0.7622], ["Zr", 0.2586, 0.1553, 0.6553], ["O", 0.8164, 0.0593, 0.5824], ["O", 0.6386, 0.7566, 0.8623], ["O", 0.8797, 0.8675, 0.4971], ["O", 0.9635, 0.2419, 0.5923], ["O", 0.5544, 0.4853, 0.8885], ["O", 0.8403, 0.9486, 0.8718], ["Zr", 0.4815, 0.5373, 0.6415], ["Zr", 0.9952, 0.4881, 0.5858], ["O", 0.8716, 0.7341, 0.6852], ["O", 0.6053, 0.5957, 0.6889], ["O", 0.266, 0.7724, 0.8801], ["O", 0.6129, 0.1148, 0.4973], ["O", 0.7555, 0.3517, 0.7826], ["O", 0.621, 0.1913, 0.7196], ["O", 0.0706, 0.7395, 0.9521], ["O", 0.8038, 0.4555, 0.6834], ["O", 0.6009, 0.243, 0.9574], ["O", 0.0197, 0.0773, 0.7891], ["O", 0.6475, 0.5864, 0.5966], ["O", 0.2303, 0.5139, 0.858], ["O", 0.3292, 0.4095, 0.7832], ["O", 0.274, 0.8812, 0.78], ["Y", 0.4406, 0.2471, 0.7543], ["O", 0.226, 0.3236, 0.6434], ["Zr", 0.7442, 0.4983, 0.5358], ["O", 0.1073, 0.8798, 0.6825], ["Zr", 0.5358, 0.0503, 0.5633], ["O", 0.1279, 0.1306, 0.9793], ["O", 0.8036, 0.295, 0.8688], ["Zr", 0.5704, 0.7164, 0.557], ["O", 0.3684, 0.4865, 0.5927], ["O", 0.2456, 0.824, 0.5287], ["O", 0.5812, 0.5228, 0.7936]]}, "structure_after_r2scan": {"lattice_angstrom": [[11.347, 0.0, 0.0], [0.0, 11.347, 0.0], [0.0, 0.0, 30.147]], "sites_fractional": [["Al", 0.974, 0.9711, 0.4796], ["Ga", 0.269, 0.269, 0.4695], ["Al", 0.0239, 0.5366, 0.4753], ["Ga", 0.2216, 0.7482, 0.4682], ["Al", 0.5056, 0.0304, 0.4641], ["Ga", 0.705, 0.2334, 0.4661], ["Al", 0.4575, 0.5041, 0.4902], ["Ga", 0.7709, 0.769, 0.4696], ["As", 0.1178, 0.3784, 0.4286], ["As", 0.373, 0.1383, 0.4178], ["As", 0.1135, 0.8862, 0.4237], ["As", 0.3705, 0.6265, 0.4274], ["As", 0.6041, 0.3847, 0.4235], ["As", 0.8703, 0.1229, 0.4305], ["As", 0.6184, 0.8742, 0.4259], ["As", 0.8781, 0.626, 0.4233], ["Al", 0.9953, 0.2476, 0.3801], ["Ga", 0.2483, 0.0008, 0.3759], ["Al", 0.999, 0.7509, 0.3759], ["Ga", 0.2486, 0.4997, 0.3788], ["Al", 0.5049, 0.2567, 0.3732], ["Ga", 0.7502, 0.9996, 0.3789], ["Al", 0.4972, 0.7467, 0.3782], ["Ga", 0.7466, 0.4947, 0.378], ["As", 0.1246, 0.125, 0.3293], ["As", 0.3754, 0.375, 0.3293], ["As", 0.1246, 0.625, 0.3293], ["As", 0.3754, 0.875, 0.3293], ["As", 0.6246, 0.125, 0.3293], ["As", 0.8754, 0.375, 0.3293], ["As", 0.6246, 0.625, 0.3293], ["As", 0.8754, 0.875, 0.3293], ["Al", 0.0, 0.0, 0.2823], ["Ga", 0.25, 0.25, 0.2823], ["Al", 0.0, 0.5, 0.2823], ["Ga", 0.25, 0.75, 0.2823], ["Al", 0.5, 0.0, 0.2823], ["Ga", 0.75, 0.25, 0.2823], ["Al", 0.5, 0.5, 0.2823], ["Ga", 0.75, 0.75, 0.2823], ["As", 0.1246, 0.375, 0.2352], ["As", 0.3754, 0.125, 0.2352], ["As", 0.1246, 0.875, 0.2352], ["As", 0.3754, 0.625, 0.2352], ["As", 0.6246, 0.375, 0.2352], ["As", 0.8754, 0.125, 0.2352], ["As", 0.6246, 0.875, 0.2352], ["As", 0.8754, 0.625, 0.2352], ["Al", 0.0, 0.25, 0.1882], ["Ga", 0.25, 0.0, 0.1882], ["Al", 0.0, 0.75, 0.1882], ["Ga", 0.25, 0.5, 0.1882], ["Al", 0.5, 0.25, 0.1882], ["Ga", 0.75, 0.0, 0.1882], ["Al", 0.5, 0.75, 0.1882], ["Ga", 0.75, 0.5, 0.1882], ["As", 0.1246, 0.125, 0.1411], ["As", 0.3754, 0.375, 0.1411], ["As", 0.1246, 0.625, 0.1411], ["As", 0.3754, 0.875, 0.1411], ["As", 0.6246, 0.125, 0.1411], ["As", 0.8754, 0.375, 0.1411], ["As", 0.6246, 0.625, 0.1411], ["As", 0.8754, 0.875, 0.1411], ["Al", 0.0035, 0.9974, 0.0953], ["Ga", 0.249, 0.251, 0.0922], ["Al", 0.0045, 0.4941, 0.0921], ["Ga", 0.2563, 0.7452, 0.095], ["Al", 0.502, 0.9996, 0.0926], ["Ga", 0.7507, 0.2498, 0.094], ["Al", 0.5029, 0.4992, 0.0943], ["Ga", 0.7528, 0.7461, 0.0934], ["As", 0.1194, 0.3672, 0.0396], ["As", 0.3853, 0.1338, 0.0449], ["As", 0.1333, 0.8727, 0.0495], ["As", 0.3798, 0.6217, 0.0459], ["As", 0.6288, 0.3775, 0.0465], ["As", 0.8801, 0.1231, 0.0484], ["As", 0.6252, 0.8692, 0.0446], ["As", 0.8812, 0.6199, 0.0451], ["Al", 0.0034, 0.2173, 0.9917], ["Ga", 0.2347, 0.0226, 0.0067], ["Al", 0.0025, 0.7577, 0.0027], ["Ga", 0.2791, 0.4735, 0.0005], ["Al", 0.4954, 0.2754, 0.9956], ["Ga", 0.7847, 0.9691, 0.0058], ["Al", 0.5201, 0.7252, 0.9973], ["Ga", 0.741, 0.5107, 0.9981], ["Zr", 0.4312, 0.8781, 0.7598], ["Zr", 0.7601, 0.5648, 0.644], ["O", 0.9026, 0.8657, 0.9851], ["O", 0.119, 0.6213, 0.612], ["O", 0.6367, 0.7943, 0.6301], ["O", 0.2888, 0.9871, 0.9489], ["Zr", 0.9997, 0.7375, 0.6423], ["Zr", 0.672, 0.9402, 0.8439], ["O", 0.0029, 0.4227, 0.6469], ["Zr", 0.9253, 0.8707, 0.9161], ["Zr", 0.1857, 0.7668, 0.7288], ["O", 0.2285, 0.606, 0.7644], ["Zr", 0.9123, 0.6813, 0.7472], ["Y", 0.2617, 0.6306, 0.5586], ["O", 0.7519, 0.5891, 0.7527], ["O", 0.344, 0.2122, 0.8949], ["O", 0.0233, 0.7666, 0.8646], ["O", 0.8917, 0.6321, 0.6016], ["O", 0.3427, 0.8195, 0.6984], ["Zr", 0.8963, 0.6454, 0.8509], ["O", 0.3835, 0.9486, 0.5954], ["O", 0.3339, 0.5359, 0.6875], ["Zr", 0.4653, 0.8653, 0.6461], ["Zr", 0.2948, 0.3261, 0.5672], ["Zr", 0.9903, 0.0541, 0.5907], ["O", 0.5823, 0.0216, 0.63], ["O", 0.9275, 0.5043, 0.5198], ["O", 0.8212, 0.7478, 0.8012], ["Zr", 0.666, 0.6056, 0.9101], ["O", 0.6122, 0.8958, 0.5542], ["Zr", 0.3646, 0.8688, 0.907], ["Zr", 0.732, 0.1702, 0.9241], ["O", 0.7724, 0.315, 0.5148], ["Zr", 0.5493, 0.2076, 0.6482], ["O", 0.7483, 0.0692, 0.794], ["O", 0.4093, 0.0049, 0.5103], ["O", 0.5465, 0.3757, 0.6396], ["O", 0.7707, 0.4791, 0.9381], ["O", 0.2437, 0.1861, 0.5235], ["Zr", 0.185, 0.1125, 0.9108], ["O", 0.0003, 0.1098, 0.6586], ["Zr", 0.8833, 0.2005, 0.7928], ["O", 0.7783, 0.013, 0.9457], ["O", 0.3542, 0.3875, 0.5037], ["O", 0.1103, 0.3968, 0.7313], ["O", 0.4393, 0.6408, 0.5242], ["Zr", 0.1383, 0.4601, 0.796], ["Y", 0.3542, 0.4064, 0.8994], ["O", 0.4691, 0.7014, 0.7704], ["O", 0.5992, 0.2046, 0.579], ["O", 0.0579, 0.0131, 0.5279], ["O", 0.0533, 0.9935, 0.8954], ["Y", 0.1114, 0.9164, 0.8271], ["O", 0.4957, 0.3975, 0.7263], ["O", 0.1723, 0.047, 0.6023], ["O", 0.4892, 0.9336, 0.8666], ["Zr", 0.1564, 0.4734, 0.6782], ["O", 0.4296, 0.7061, 0.6126], ["O", 0.8066, 0.4222, 0.5933], ["O", 0.9962, 0.5243, 0.8877], ["O", 0.5853, 0.4576, 0.5162], ["O", 0.5042, 0.2702, 0.8258], ["O", 0.1056, 0.2727, 0.9031], ["O", 0.6245, 0.1009, 0.8742], ["O", 0.7445, 0.5411, 0.8482], ["Zr", 0.0263, 0.0237, 0.7186], ["O", 0.0699, 0.6384, 0.6996], ["O", 0.9261, 0.8886, 0.6139], ["O", 0.1501, 0.4298, 0.5589], ["O", 0.9061, 0.1961, 0.728], ["Zr", 0.6414, 0.381, 0.839], ["O", 0.6186, 0.8741, 0.7823], ["O", 0.6268, 0.6268, 0.9769], ["O", 0.7892, 0.9705, 0.6902], ["Zr", 0.4435, 0.11, 0.8535], ["O", 0.4575, 0.7773, 0.9489], ["Zr", 0.2492, 0.995, 0.5431], ["O", 0.3893, 0.3702, 0.973], ["O", 0.9921, 0.5765, 0.7932], ["O", 0.2714, 0.0166, 0.8603], ["Zr", 0.9044, 0.2724, 0.6646], ["O", 0.9008, 0.2495, 0.9479], ["Zr", 0.1483, 0.6321, 0.9028], ["Zr", 0.3958, 0.5301, 0.7556], ["Zr", 0.6413, 0.6783, 0.7982], ["Zr", 0.7724, 0.2358, 0.574], ["O", 0.3968, 0.168, 0.6859], ["Zr", 0.7467, 0.9315, 0.6253], ["Zr", 0.6703, 0.4379, 0.7327], ["O", 0.5299, 0.9343, 0.7073], ["O", 0.4437, 0.0557, 0.7869], ["Zr", 0.9547, 0.3511, 0.891], ["O", 0.9959, 0.3256, 0.8225], ["O", 0.1396, 0.6234, 0.497], ["O", 0.2444, 0.5326, 0.9435], ["O", 0.7049, 0.6766, 0.517], ["O", 0.1822, 0.0877, 0.7134], ["O", 0.3816, 0.1868, 0.6006], ["O", 0.8213, 0.7144, 0.9075], ["Zr", 0.6716, 0.0244, 0.7347], ["O", 0.749, 0.2191, 0.6445], ["O", 0.0293, 0.8248, 0.7609], ["Zr", 0.2456, 0.1505, 0.6529], ["O", 0.8054, 0.0561, 0.578], ["O", 0.6256, 0.7426, 0.8597], ["O", 0.8743, 0.8674, 0.4949], ["O", 0.9517, 0.2339, 0.5923], ["O", 0.5427, 0.4725, 0.8879], ["O", 0.8295, 0.9334, 0.8663], ["Zr", 0.471, 0.5322, 0.6405], ["Zr", 0.9967, 0.4845, 0.5826], ["O", 0.8547, 0.6983, 0.6813], ["O", 0.6112, 0.575, 0.6829], ["O", 0.2561, 0.7574, 0.8795], ["O", 0.6058, 0.1167, 0.4951], ["O", 0.7404, 0.3346, 0.7822], ["O", 0.6075, 0.1804, 0.7174], ["O", 0.0616, 0.7278, 0.9506], ["O", 0.7978, 0.4242, 0.6861], ["O", 0.597, 0.2206, 0.9574], ["O", 0.0085, 0.0628, 0.7875], ["O", 0.6363, 0.5773, 0.593], ["O", 0.2175, 0.5009, 0.8552], ["O", 0.31, 0.3895, 0.7814], ["O", 0.2582, 0.8646, 0.7792], ["Y", 0.4272, 0.2338, 0.7534], ["O", 0.2136, 0.3181, 0.6416], ["Zr", 0.738, 0.5002, 0.5346], ["O", 0.0869, 0.8674, 0.6813], ["Zr", 0.5274, 0.049, 0.5604], ["O", 0.1224, 0.1239, 0.9775], ["O", 0.7894, 0.2786, 0.8685], ["Zr", 0.5693, 0.7228, 0.5595], ["O", 0.3643, 0.4801, 0.5903], ["O", 0.2416, 0.8221, 0.5266], ["O", 0.5649, 0.506, 0.7934]]}, "definitions": "The barrier for holes is the channel's valence edge less the insulator's, and that for electrons is the insulator's conduction edge less the channel's. By our own rule, the glass's valence edge passes over one filled level for every 20 anions, which in oxides usually puts it 0.2 to 0.7 eV under the highest, and with nitrogen can put it further. Its conduction edge passes over up to as many empty levels that are spread over fewer than ten atoms.", "run_times": ["r²SCAN and HSE06 on the channel's crystal in our DFT code (8 atoms): 41 s on 16 vCPUs (AMD EPYC).", "melt, quench and vibrations of the glass with PET-MAD, 6 runs (103 atoms): 875 to 2,463 s each on 4 vCPUs (AMD EPYC, Intel Xeon).", "r²SCAN relaxation of the glass in our DFT code, 6 runs (103 atoms): 186 to 377 s each on 16 vCPUs (AMD EPYC).", "levels of the glass in our DFT code, once with HSE06 and twice with dielectric-dependent PBE0, 6 runs (103 atoms): 260 to 349 s each on 16 vCPUs (AMD EPYC, Intel Xeon).", "melt and quench of the insulator on the channel with PET-MAD, 10 runs (224 atoms): 934 to 1,354 s each on 16 vCPUs (AMD EPYC, Intel Xeon).", "r²SCAN relaxation of the stack in our DFT code, 10 runs (224 atoms): 198 to 638 s each on 16 vCPUs (AMD EPYC, Intel Xeon)."]}